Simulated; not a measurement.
{"formula": "WGeAs", "space_group": "C2/m", "property": "electric field gradients and quadrupole couplings", "method": {"name": "r²SCAN", "program": "dft", "known_error": "In our tests on 74 crystals, 83 quadrupole couplings of various elements lay typically 10% from the measured ones, and within 25% four times in five, though small ones can be far off."}, "notes": ["The gradients are for atoms at rest. Vzz is the tensor's principal value of largest size. A coupling is the size of eQVzz/h, for the isotope's tabulated quadrupole moment Q (Stone, IAEA, INDC(NDS)-0833, 2021).", "Spin–orbit coupling is left out, which can move the gradients at and beside W. In our tests it moved some heavy elements' by next to nothing, and Bi's in Bi₂Se₃ by over half.", "We haven't compared a gradient at W with measurement, so the known error doesn't cover it."], "caution": "Some of these results are doubtful; see the notes after them.", "values": {"sites": {"W": {"Vzz_1e21_V_per_m2": -19.0, "asymmetry": 0.37}, "Ge": {"Vzz_1e21_V_per_m2": -6.79, "asymmetry": 0.75, "isotope": "73Ge", "quadrupole_coupling_size_MHz": 32.2, "highest_NQR_line_MHz": 5.11}, "As": {"Vzz_1e21_V_per_m2": 14.2, "asymmetry": 0.91, "Vzz_axis": "along a", "isotope": "75As", "quadrupole_coupling_size_MHz": 107, "highest_NQR_line_MHz": 60.5}}}, "structure": {"cell": {"a": 9.225, "b": 3.304, "c": 7.683, "beta": 120.16}, "sites": [["W", "4i", 0.1542, 0, 0.2008], ["Ge", "4i", 0.3944, 0, 0.1], ["As", "4i", 0.1438, 0, 0.5348]], "relaxed_in": "r²SCAN", "starting_structure": "a calculated one from the Materials Project"}, "ground_state": {"method": "r²SCAN", "program": "dft", "energy_above_hull_meV_per_atom": 48, "magnetic_order": "none"}, "notes_on_the_results": {"notes": ["By Löwdin's projections, As's p orbital along the axis of Vzz holds 0.98 electrons, and the two across it 1.20 each on average. These counts move charge from anions to cations, so they compare only between sites with like neighbours, and to about 0.03 electron. In our tests such counts followed large changes of a gradient, but not always those of about 10%.", "At W and Ge, a coarser mesh of k-points may change the gradient by up to a quarter, or by 0.04 × 10²¹ V/m² where it is small.", "Where the asymmetry is near 1, Vzz's sign and axis say little."]}, "run_times": {"this_property": ["r²SCAN single point with electric field gradients, 2 runs (6 atoms): 16 s (1,920 k-points) and 26 s (4,125 k-points) on 16 vCPUs (AMD EPYC).", "r²SCAN single point (6 atoms, 972 k-points): 39 s on 4 vCPUs (AMD EPYC).", "Together these used 14 vCPU-minutes."]}}